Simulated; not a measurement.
{"step": "W((CH3)3CN)(N(CH3)2)* → W(N(CH3)2)* + (CH3)3CN*", "face": "tetragonal WSi₂(112)", "about": "Part of a network of reactions for the thermal atomic layer deposition of WSi2 on itself. The slab was cut from the crystal at rev-vdW-DF2's lattice (a = 3.226, c = 7.858 Å), and is 8.4 Å thick, with its lowest 57% of atoms held and Si outermost. In rev-vdW-DF2 it had the lowest surface energy of 19 endings of 9 low-index faces that aren't polar, each in its smallest cell, at chemical potentials midway between those of the film's equilibria with its two neighbouring solids. In rev-vdW-DF2's tests of this slab with Cl, CO and an adatom, a finer k-mesh than the energies' moved an energy of adsorption by up to 0.005 eV (0.3%), a wider cell (where the site was the same) by 0.04 eV (2.4%), and more held layers by 0.09 eV (5.5%), where the percentages are of those energies' mean size. Its outer atoms shift off their symmetric places, in patterns that lie within 0.02 eV a cell of one another. The film is taken to be this form of the crystal, though it may grow in another, or be amorphous.", "method": "Plane-wave PAW DFT in our DFT code. rev-vdW-DF2 made the structures and vibrations, from starts that learned potentials proposed, and r²SCAN+rVV10, optB88-vdW and RPBE are single points on those structures. optB88-vdW is close kin to rev-vdW-DF2, so their agreement shows little, and RPBE has no dispersion, so it binds large fragments too weakly. A star marks what is adsorbed. Each fragment is alone in its cell on a clean face, where a film that grows is crowded and rough. Energies are electronic, with no zero-point energy unless they say so. The slab is W24Si60, with its lowest 48 atoms held, in a cell of 1.24 nm² by 27.5 Å, with a dipole correction. Its k-mesh is 2×2 shifted for structures and 3×3 for energies, which are extrapolated from a Gaussian smearing of 0.2 eV. Each energy had a search for lower electronic states. rev-vdW-DF2's also tested for a magnet, and the other methods have spin only where it found one. Wavenumbers are with the slab held still, so by the reduced mass the stretch of a bond to one of its atoms is too low, by up to about half where that atom is much the lighter. Reactants and products are each at their lowest found, and apart, from runs that aren't among those timed here. Atoms count as bonded within 1.22 times the sum of their covalent radii plus 0.1 Å, and hollows of different stacking aren't told apart.", "search": "The learned potential PET-MAD began 18 scans and 40 guesses with the bonds half made, and refined the lowest, which it also tried at 24 other places. Another learned potential climbed from 32 copies of the lowest tops. DFT tried 2 of the lowest paths, and a lower one may exist. Moves between sites and conformers are taken to be faster than the step. One calculator jumped between all these structures, which is the likely cause of any warning on its trajectory's energy.", "known_errors": ["Against 15 barriers of small molecules on Ru, Rh, Ir and NiAl, derived from measurements (three are those of functionals that match molecular beams, one of them RPBE), the mean absolute error was 0.41 eV (46% of the mean size) in rev-vdW-DF2, 0.50 (55%) in r²SCAN+rVV10, 0.35 (39%) in optB88-vdW and 0.16 (18%) in RPBE. On average rev-vdW-DF2 put the 7 from the gas 0.56 eV (77%) too low, the 5 splittings on the surface 0.29 eV (31%) too low and the 3 recombinations 0.28 eV (22%) too high. In rev-vdW-DF2, 29 differences between them of over 0.2 eV (0.87 on average) were 58% off, and 86% had the right sign. So rev-vdW-DF2 missed our pass mark (0.2 eV and 25%, with differences under 50% off and 85% right in sign). RPBE met it. Trends between faces are barely tested. No measured case had a halogen, a precursor or a large ligand, or was on Mo or a silicide.", "In all 26 whole reactions that were checked against tabulated enthalpies (of metal halides, carbonyls and RuO₄), all four methods put the way from the gaseous precursor to the film too far uphill, by a mean 1.6 to 1.9 eV a molecule (47% to 57% of the mean size). Their spread doesn't show this error, and how it's shared among the steps is unknown.", "A random 162 steps were searched again on PET-MAD alone, about three times as hard and from another seed. In rev-vdW-DF2 its top was over 0.1 eV lower (about 14% of a typical barrier) in 24, and that much higher in 11. Only 10 of the lower ones were converged saddles that lead to the products, and those were at most 0.5 eV lower.", "As a test of the program alone, VASP made r²SCAN+rVV10 single points on the same structures for 1099 steps of smaller fragments without spin. Its barriers differed from our DFT code's by a mean 0.004 eV (0.6% of their mean size), and by at most 0.03."], "outcome": "The top is a saddle that was converged on DFT's forces, with a negative curvature along its mode. DFT relaxations from its two sides gave the structures before and after it. Those could stop at 0.05 eV/Å, so either may be a shelf and no true minimum.", "top_above_the_reactants_eV": {"rev-vdW-DF2": 1.6, "r²SCAN+rVV10": 1.75, "optB88-vdW": 1.62, "RPBE": 1.96, "range": "0.36 eV, 21% of their mean size (0.15 eV without RPBE)"}, "reaction_energy_eV": {"rev-vdW-DF2": 0.25, "r²SCAN+rVV10": 0.26, "optB88-vdW": 0.28, "RPBE": 0.41, "range": "0.16 eV, 53% of their mean size (0.03 eV without RPBE)", "signs": "agree"}, "rates": {"about": "By transition-state theory, at kT/h over the highest in free energy of the top and the two sides, with no tunnelling, diffusion or count of equivalent paths. Where two fragments meet, a constant is per site, and is to be multiplied by both coverages. The adsorbate's atoms vibrate harmonically on a rigid slab, with imaginary modes and those under 50 cm⁻¹ raised to that, which understates the entropy of what is loosely bound.", "°C": [200, 300, 400], "forward": {"rev-vdW-DF2_zero_point_change_to_the_top_eV": -0.04, "rev-vdW-DF2_prefactor_over_the_top_at_300_°C_per_s": "1.2e+12", "log10_rate_constant_per_s": {"rev-vdW-DF2": [-4.6, -1.7, 0.4], "r²SCAN+rVV10": [-6.1, -2.9, -0.7], "optB88-vdW": [-4.8, -1.8, 0.3], "RPBE": [-8.4, -4.8, -2.3], "range": [3.8, 3.1, 2.7], "range_without_RPBE": [1.5, 1.2, 1.1]}}, "backward": {"rev-vdW-DF2_zero_point_change_to_the_top_eV": 0.0, "rev-vdW-DF2_prefactor_over_the_top_at_300_°C_per_s": "3.6e+11", "log10_rate_constant_per_s": {"rev-vdW-DF2": [-2.9, -0.4, 1.4], "r²SCAN+rVV10": [-4.3, -1.5, 0.4], "optB88-vdW": [-2.7, -0.2, 1.5], "RPBE": [-4.9, -2.0, 0.0], "range": [2.2, 1.8, 1.5], "range_without_RPBE": [1.6, 1.3, 1.1]}}}, "in_rev-vdW-DF2": {"apart": {"W((CH3)3CN)(N(CH3)2)*": "W to 5 Si and 2 W; N to 1 Si", "W(N(CH3)2)*": "W to 5 Si and 2 W", "(CH3)3CN*": "N to 2 Si and 1 W"}, "along_the_path": {"before": {"eV_against_the_top_on_the_structures_mesh": -0.66, "parting_W1–N15_Å": 1.98, "bonded": "W to 5 Si and 2 W; N to 1 Si (×2)"}, "top": {"eV_against_the_top_on_the_structures_mesh": 0.0, "parting_W1–N15_Å": 2.2, "bonded": "W to 5 Si and 2 W; N to 1 Si (×2)"}, "after": {"eV_against_the_top_on_the_structures_mesh": -0.51, "parting_W1–N15_Å": 3.36, "bonded": "W to 5 Si and 2 W; N to 2 Si; N to 1 Si"}}, "at_the_top": {"bonds_to_the_slab_Å": {"W1–Si(s)": [2.45, 2.48, 2.49, 2.56, 2.71], "W1–W(s)": [2.87, 3.2], "N15–Si(s)": [1.85], "N20–Si(s)": [1.85]}, "own_bonds_Å": {"C2–C6": 1.53, "C6–C7": 1.54, "C6–C11": 1.53, "W1–N15": 2.2, "C6–N15": 1.49, "W1–N20": 2.35, "C16–N20": 1.48, "N20–C21": 1.48}, "bader_charge_e": -1.28, "bader_charges_e": {"W1": 0.51, "C2": 0.01, "C6": 0.34, "C7": 0.01, "C11": 0.03, "N15": -1.42, "C16": 0.3, "N20": -1.35, "C21": 0.31}, "work_function_eV": {"clean": 4.63, "with_it": 3.81}, "d_band_centre_of_the_bonded_atoms_when_clean_eV": -0.31, "largest_move_of_a_slab_atom_Å": 0.37, "wavenumbers_cm-1": "116i 71 84 87 93 119 127 156 157 166 191 223 230 233 263 276 283 288 323 350 365 397 454 483 500 535 762 890 895 897 900 924 1003 1007 1014 1074 1109 1133 1152 1185 1198 1203 1333 1339 1365 1383 1404 1406 1412 1416 1421 1432 1433 1434 1441 1445 1462 2898 2901 2901 2926 2938 2962 2962 2983 2985 2995 2996 3008 3009 3018 3027", "structure_Å": "W1 0.00 0.00 0.61; C2 2.72 3.10 2.65; H3 2.49 3.82 1.85; H4 3.73 2.69 2.46; H5 2.74 3.64 3.61; C6 1.68 1.97 2.71; C7 0.30 2.54 3.06; H8 -0.03 3.29 2.32; H9 -0.46 1.74 3.08; H10 0.32 3.02 4.05; C11 2.09 0.99 3.81; H12 1.31 0.22 3.95; H13 2.22 1.52 4.76; H14 3.03 0.49 3.56; N15 1.65 1.22 1.42; C16 1.74 -2.18 2.55; H17 1.94 -3.27 2.61; H18 1.70 -1.78 3.57; H19 2.55 -1.69 2.00; N20 0.45 -1.94 1.86; C21 -0.66 -2.48 2.67; H22 -1.61 -2.39 2.13; H23 -0.73 -1.91 3.62; H24 -0.49 -3.55 2.90; Si(s) -0.31 0.05 -1.86; W(s) -1.04 2.45 -1.16; W(s) 2.09 -0.70 -1.22; Si(s) 1.34 1.84 -0.29; Si(s) -1.86 -1.62 -0.52; Si(s) -2.43 0.68 0.19; Si(s) 0.51 -2.36 0.06"}}, "run_times": ["a search for a fragment's poses with the learned potential PET-MAD (108 atoms): 900 s on 16 vCPUs (AMD EPYC).", "a search for a step's saddles with the learned potential PET-MAD (108 atoms): 1,525 s on 16 vCPUs (Intel Xeon).", "rev-vdW-DF2 search for a saddle and its ends in our DFT code, with the learned potential PET-MAD choosing the steps (108 atoms): 2,450 s on 16 vCPUs (Intel Xeon).", "rev-vdW-DF2 relaxation of a slab in our DFT code (84 atoms): 26 s on 16 vCPUs (AMD EPYC).", "rev-vdW-DF2 single point on a slab in our DFT code, with a search for lower electronic states, 3 runs (84 to 108 atoms): 15 to 1,145 s each on 16 vCPUs (AMD EPYC, Intel Xeon).", "r²SCAN+rVV10 single point on a slab in our DFT code, with a search for lower electronic states, 2 runs (84 to 108 atoms): 90 to 418 s each on 16 vCPUs (AMD EPYC, Intel Xeon).", "optB88-vdW single point on a slab in our DFT code, with a search for lower electronic states, 2 runs (84 to 108 atoms): 30 to 59 s each on 16 vCPUs (AMD EPYC).", "RPBE single point on a slab in our DFT code, with a search for lower electronic states, 2 runs (84 to 108 atoms): 39 to 157 s each on 16 vCPUs (Intel Xeon).", "searches for saddles and their ends with a learned potential, and not DFT (108 atoms): 22 s on one shared H100.", "rev-vdW-DF2 force constants of an adsorbate by finite differences in our DFT code, 4 runs (108 atoms): 496 to 1,656 s each on 16 vCPUs (AMD EPYC, Intel Xeon)."]}